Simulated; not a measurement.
{"formula": "AgAu8Ga6", "space_group": "R-3", "property": "Bader charges", "method": {"name": "r²SCAN, with Bader's analysis of the density", "program": "our DFT code", "known_error": "In our tests on over 100 crystals, our DFT code's and VASP's mean charges of an element differed by 0.01 e in the median, and by about 0.3 e at most, in perchlorates, where our DFT code's match a calculation with all the electrons."}, "notes": ["Sites are numbered by element in the order of the structure's list, and are given only where an element's atoms differ by 0.05 e or more.", "A Bader charge is not an oxidation state: in a salt it's usually smaller, and in an alloy it also counts how the atoms share the space.", "Our own script averages the atoms' charges, and gives any maximum of the density on a bond between two like atoms of a non-metal or metalloid to those atoms.", "Electrons between the atoms, as in an electride, count as an atom's unless the density has a maximum there.", "The values leave out spin–orbit coupling."], "values": {"mean_charges_e": {"Ag": 0.13, "Au": -0.56, "Ga": 0.73}, "charges_of_unlike_sites_e": {"Au1": -0.27, "Au2": -0.66}, "mean_basin_volumes_Å3": {"Ag": 17.8, "Au": 22.1, "Ga": 14.4}}, "structure": {"cell": {"a": 7.626, "c": 16.738}, "sites": [["Ag", "3a", 0, 0, 0], ["Au", "6c", 0, 0, 0.3478], ["Au", "18f", 0.0127, 0.3543, 0.4079], ["Ga", "18f", 0.0042, 0.3501, 0.2287]], "relaxed_in": "r²SCAN", "starting_structure": "a calculated one from the Alexandria database"}, "ground_state": {"method": "r²SCAN", "program": "our DFT code", "energy_above_hull_meV_per_atom": 43, "magnetic_order": "none"}, "run_times": {"this_property": ["Our DFT code, r²SCAN single point with Bader charges (15 atoms, 324 k-points): 31 s on 16 vCPUs (Intel Xeon)."]}}